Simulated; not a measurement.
{"formula": "Ag7TaS6", "space_group": "Pc", "property": "point defect", "of": {"defect": "Ag vacancy", "site": ["Ag", "2a", 0.6183, 0.2134, 0.7972]}, "method": {"name": "r²SCAN supercell at one k-point, searched from several starting structures in PBEsol, corrected for its size, and set against HSE06's band edges", "program": "VASP 6.6.1, with our DFT code for the band edges and the permittivity, and pydefect 0.10.1 for the correction"}, "notes": ["Only the nearest neighbours are listed, so longer bonds may be left out.", "The remaining notes are on the crystal's structure and ground state.", "r²SCAN puts Cu's and Ag's filled d levels too high, so such a compound's gap is typically 0.6 to 1.1 eV too narrow, and can close."], "caution": "The crystal's structure or ground state is in some doubt; see the notes after the results.", "values": {"host_band_gap_eV": 1.69, "stable_charges": [0, -1], "transition_levels": [{"charges": "0/-1", "above_valence_band_eV": 0.07, "below_conduction_band_eV": 1.62, "kind": "shallow acceptor"}], "formation_energy_with_fermi_level_at_valence_band_top_eV": {"0": 1.02, "-1": 1.09}, "formation_energy_with_fermi_level_in_mid_gap_eV": 0.24, "growth_for_these_energies": {"favours_the_defect": "most", "chemical_potentials_from_elements_at_0_K_eV": {"Ag": -0.17}, "in_equilibrium_with": ["the phases into which the crystal would decompose, in its place", "solid Ag₂S from the Materials Project", "solid AgS₂ (structure by analogy)"]}, "opposite_growth": {"chemical_potentials_from_elements_at_0_K_eV": {"Ag": 0.0}, "in_equilibrium_with": ["the phases into which the crystal would decompose, in its place", "elemental Ag"], "adds_to_formation_energy_eV": 0.17}}, "structure": {"cell": {"a": 7.75, "b": 7.264, "c": 13.249, "beta": 126.58}, "sites": [["Ag", "2a", 0, 0.0147, 0], ["Ag", "2a", 0.0302, 0.4277, 0.9606], ["Ag", "2a", 0.2802, 0.4695, 0.7588], ["Ag", "2a", 0.4436, 0.1406, 0.9361], ["Ag", "2a", 0.6183, 0.2134, 0.7972], ["Ag", "2a", 0.8293, 0.344, 0.5662], ["Ag", "2a", 0.9599, 0.0347, 0.1987], ["Ta", "2a", 0.5727, 0.2479, 0.2615], ["S", "2a", 0.4624, 0.2341, 0.3892], ["S", "2a", 0.4212, 0.0115, 0.1198], ["S", "2a", 0.443, 0.4931, 0.6381], ["S", "2a", 0.8188, 0.273, 0.0325], ["S", "2a", 0.9391, 0.2471, 0.3629], ["S", "2a", 1.0669, 0.2691, 0.7964]], "relaxed_in": "r²SCAN", "starting_structure": "a measured one from the Crystallography Open Database"}, "ground_state": {"method": "r²SCAN", "program": "our DFT code", "energy_above_hull_meV_per_atom": 8, "magnetic_order": "none"}, "notes_on_the_results": {"notes": ["Charges from +1 to −1 were calculated, in a supercell of 56 atoms whose images lie 10.6 Å apart. There, at one mean-value k-point, away from Γ, VASP relaxed 14 defect structures with PBEsol, and then, with r²SCAN, the best at each charge that the defect held. A relaxation stops, often at its first step in the second functional, once it is predicted to gain under 4 meV more in the first or 8 meV in the second, and that gain is counted. One that runs out of steps may have up to 50 meV left. The size correction (after Kumagai and Oba) uses a static permittivity taken as 12.2 to 17.5 by axis. In our DFT code's perturbation theory with r²SCAN a polar vibration is too near zero in frequency to fix the permittivity, and that vibration is taken as real and very soft. Of three sites it is on the one that is lowest at a charge of −1, by 0.01 and 0.04 eV in PBEsol. Its other charges were started only there, and on another site its levels may differ. Of the seven sites that Ag has, only three were calculated.", "Aligned by the mean electrostatic potential, HSE06's valence-band top lies 0.45 eV below r²SCAN's, and its conduction-band bottom 0.15 eV above r²SCAN's, whose gap is 1.09 eV with the supercell's settings. These values leave out spin–orbit coupling, which hardly changes the ground state's gap. Unless it is said below, a deep level stays put while those edges move, so its depth changes by that edge's shift.", "The level (0/−1) is shallow: no deeper state of its hole was found by a search that began in PBEsol, and a hydrogen-like model with a calculated band mass of 0.98 free-electron masses binds it by roughly 0.07 eV.", "At a charge of −1, one Ag atom nearby moves 1.3 Å, to lie between two empty sites, and then has 4 S at 2.56 to 2.77 Å and 1 Ag at 2.93 Å.", "These energies put the crystal 8 meV per atom above its competing phases of other formulas, which is within the functional's error, so it is taken as level with them, which narrows the chemical potentials' range or fixes them.", "With the Fermi level less than 0.60 eV below the conduction-band bottom its energy is below zero, so it would form until it had pushed the Fermi level back.", "The remaining notes are on the crystal's structure and ground state.", "The crystal's relaxation moved far from the starting structure.", "Learned potentials relaxed some other structures of this formula and put them higher, and DFT didn't calculate them, so one may still be lower."], "on_the_method": {"known_error": "This sort of defect wasn't checked systematically, but donors' levels deeper than 0.1 eV were 0.4 eV from measured ones on average, and anion vacancies' 0.6 eV; formation energies were 0.5 eV off for Schottky and Frenkel pairs, nearly all in halides, and a like calculation of neutral oxygen vacancies was 0.8 eV off."}}, "run_times": {"this_property": ["Our DFT code, r²SCAN single point (28 atoms, 18 k-points): 32 s on 4 vCPUs (AMD EPYC).", "Our DFT code, HSE06 single point with band energies (28 atoms, 24 k-points, bands at 3 k-points): 7.0 min on 32 vCPUs (AMD EPYC).", "Our DFT code, r²SCAN single point with band energies (28 atoms, 32 k-points, bands at 4 k-points): 16 s on 16 vCPUs (AMD EPYC).", "Our DFT code, r²SCAN DFPT Γ-point phonons, permittivity and Born charges with their ground state (28 atoms, 36 k-points, further k-points of its own for the field's response): 8.7 min on 16 vCPUs (AMD EPYC).", "Our DFT code, r²SCAN DFPT Γ-point phonons with their ground state (28 atoms, 150 k-points): 22 min on 16 vCPUs (AMD EPYC).", "pydefect, finite-size charge corrections, 13 runs: 2 s each on 4 vCPUs (AMD EPYC), summing to 26 s.", "Its runs, timed or not, include those on the perfect crystal, and any on an element, but not those behind its hull of competing phases."]}}